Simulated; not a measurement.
{"formula": "Ba3GaBi3", "space_group": "Cmce", "property": "relaxed structure and formation energy", "method": {"name": "r²SCAN+rVV10", "program": "dft"}, "notes": ["A learned potential took the relaxation's first steps, and DFT finished it. No distortion of lower symmetry was looked for, except any that an order of spins or orbitals brings, so the crystal may be unstable against one.", "The values with spin–orbit coupling rest on a further run, with no atom moved. All the others leave it out.", "The hull is built from a list of measured and predicted phases of these elements, in the same method. Most of those were relaxed by a learned potential and then loosely by DFT, which in a few left the potential's cell as it was.", "Without spin–orbit coupling, which lowers free atoms of Tl, Pb, Bi and Po, the cohesive energy is too high.", "A label such as Ba1 counts that element's sites, in the structure's order.", "The formation energy is relative to bcc Ba, α-Ga and rhombohedral Bi.", "Our list of phases has no other structure of this formula, so none was compared.", "Its band edges weren't searched for again with spin–orbit coupling, so its gap with that may be too wide. Its two gaps alone don't show whether spin–orbit coupling has inverted the bands.", "Without spin–orbit coupling, the gap in r²SCAN+rVV10 of a compound of Pb, Bi or Po can be far wider than the real one, as it is in PbTe and Bi₂Te₃."], "caution": "Some of these results are doubtful; see the notes after them.", "values": {"formation_energy_eV_per_atom": -0.986, "energy_above_hull_meV_per_atom": 0, "cohesive_energy_eV_per_atom": 3.46, "band_gap_eV": 0.21, "gap_is_direct": true, "least_direct_gap_eV": 0.21, "density_g_per_cm3": 6.56, "volume_Å3_per_atom": 40.07, "magnetic_order": "none", "formation_energy_with_spin_orbit_eV_per_atom": -0.979, "band_gap_with_spin_orbit_eV": 0.13, "least_direct_gap_with_spin_orbit_eV": 0.13, "dimensions_of_bonding": 3, "is_polar": false, "nearest_neighbours_Å": {"Ga–Bi": 2.81, "Ba–Ga": 3.38}, "neighbours": {"Ba1": "2 Ga at 3.54 Å and 6 Bi at 3.54 to 3.73 Å", "Ba2": "1 Ga at 3.38 Å and 6 Bi at 3.58 to 3.80 Å", "Ga": "4 Bi (2 at 2.81 and 2 at 2.83 Å) and 4 Ba (2 at 3.38 and 2 at 3.54 Å)", "Bi1": "2 Ga at 2.83 Å (83° apart) and 6 Ba at 3.61 to 3.80 Å", "Bi2": "1 Ga at 2.81 Å and 6 Ba at 3.54 to 3.68 Å"}, "shortest_distances_of_other_pairs_Å": {"Ga–Ga": 3.75}, "lowest_mixture_of_other_formulas": [{"formula": "Ba11Bi10", "space_group": "Immm", "share_of_atoms": 0.519, "formation_energy_eV_per_atom": -1.142, "structure_is_by_analogy": true}, {"formula": "Ba2Bi3", "space_group": "Immm", "share_of_atoms": 0.302, "formation_energy_eV_per_atom": -0.952, "structure_is_from": "the Materials Project"}, {"formula": "BaGa4", "space_group": "I4/mmm", "share_of_atoms": 0.179, "formation_energy_eV_per_atom": -0.527, "structure_is_from": "the Materials Project"}], "energy_above_that_mixture_meV_per_atom": -11}, "structure": {"cell": {"a": 21.532, "b": 7.276, "c": 14.325}, "sites": [["Ba", "8f", 0, 0.197, 0.1421], ["Ba", "16g", 0.1729, 0.2031, 0.873], ["Ga", "8d", 0.413, 0, 0], ["Bi", "8f", 0, 0.2044, 0.394], ["Bi", "16g", 0.1607, 0.2079, 0.6225]], "relaxed_in": "r²SCAN+rVV10", "before_relaxation": {"source": "a calculated one from the Alexandria database", "space_group": "Cmce", "cell": {"a": 21.862, "b": 7.376, "c": 14.508}, "sites": [["Ba", "8f", 0, 0.1973, 0.1409], ["Ba", "16g", 0.1733, 0.2041, 0.8737], ["Ga", "8d", 0.4129, 0, 0], ["Bi", "8f", 0, 0.2036, 0.3928], ["Bi", "16g", 0.1609, 0.2096, 0.6233]]}}, "notes_on_the_results": {"notes": ["With a gap as narrow as this crystal's, r²SCAN+rVV10 can put the wrong valley lowest, as it does in Ge.", "The relaxed crystal is itself among the listed phases, one built by analogy with a form of Ba₃GaP₃.", "No moments survive from a start with parallel spins.", "The band gap is direct, at Γ."], "on_the_method": {"known_error": "On compounds with a large volume per atom in our tests, it missed measured formation enthalpies by 0.06 eV per atom and volumes by 1.7% on average. Its competing phases and elements may have used any of our builds. Put on one zero, their energies agreed within 0.13 meV per atom in nine of ten, but about one magnetic run in fifty ended in another state."}}, "run_times": {"relaxation_and_ground_state": ["The learned potential PET-MAD, first guess at the structure, which DFT may not use (28 atoms): 12 s on 4 vCPUs (AMD EPYC).", "r²SCAN+rVV10 single point, 2 runs (28 atoms, 12 k-points, spin-polarised): 15 s and 15 s (light settings) on 16 vCPUs (AMD EPYC).", "r²SCAN+rVV10 single point, 2 runs (28 atoms, 12 k-points): 19 s (light settings) and 24 s on 4 vCPUs (AMD EPYC).", "r²SCAN+rVV10 relaxation, 2 runs (28 atoms): 16 s (45 k-points, 2 steps) and 34 s (16 k-points, 6 steps) on 16 vCPUs (AMD EPYC).", "r²SCAN+rVV10 single point with band energies, 2 runs (28 atoms, 24 k-points): 15 s (bands at 4 k-points) and 43 s (bands at 49 k-points) on 16 vCPUs (AMD EPYC).", "r²SCAN+rVV10+SOC single point with band energies (28 atoms, 12 k-points, bands at 7 k-points): 43 s on 16 vCPUs (AMD EPYC).", "Together these used 52 vCPU-minutes."]}}